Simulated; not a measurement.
{"formula": "CaSbS2F", "space_group": "P4/nmm", "property": "one free layer's structure and bands, and the energy to peel it off the crystal", "method": {"name": "r²SCAN+rVV10, with HSE06 for the gap that is marked so", "program": "dft", "known_error": "In our tests its exfoliation energies lay within the wide scatter of measurements for three crystals and 35% under the one measurement for a fourth, the gaps of 11 monolayers were on average a fifth narrower than tunnelling spectra give on a substrate (which itself narrows them), and the ionisation energies of three dichalcogenides were within 0.15 eV of the usual values on a substrate, so that with the narrow gaps their affinities came out 0.4 to 0.6 eV too large, while wide-gap BN's ionisation energy was 1.5 eV too small. Those tests were all without HSE06."}, "notes": ["The layer's other figures leave out spin–orbit coupling.", "The layer was relaxed with about 14 Å of vacuum between its images, keeping its symmetry, and wasn't tested for distortions or unstable vibrations. Its cell is converged to about 0.3% by its stress, with any steps made between relaxations in fixed cells.", "The space group and the ground state are the bulk crystal's, as are the sizes of the errors in the later notes, though their warnings about the method hold for the layer too."], "caution": "Some of these results are doubtful; see the notes after them.", "values": {"exfoliation_energy_meV_per_Å2": 28.4, "exfoliation_energy_meV_per_atom": 42, "layer_band_gap_eV": 0.25, "layer_gap_is_direct": true, "layer_valence_top_at": "X", "layer_conduction_bottom_at": "X", "layer_band_gap_hse06_eV": 0.41, "layer_band_gap_with_spin_orbit_eV": 0.15, "layer_ionisation_energy_eV": 4.7, "layer_electron_affinity_eV": 4.44, "layer_magnetic_order": "none", "layer_thickness_between_outermost_nuclei_Å": 10.27, "layer_strain_when_freed_percent": 0.0, "layer_spacing_in_the_crystal_Å": 13.56, "shortest_contact_between_layers_Å": 3.48}, "structure": {"free_layer": {"layer_group_in_its_standard_setting": "p4/nmm", "cell": {"a": 3.861, "b": 3.861, "gamma": 90.0}, "columns": ["element", "x", "y", "height_Å"], "atoms": [["Ca", 0.5, 0.5, -1.333], ["Ca", 0.0, 0.0, 1.333], ["Sb", 0.0, 0.0, -4.885], ["Sb", 0.5, 0.5, 4.885], ["S", 0.5, 0.5, -5.137], ["S", 0.0, 0.0, -2.503], ["S", 0.5, 0.5, 2.503], ["S", 0.0, 0.0, 5.137], ["F", 0.0, 0.5, 0.0], ["F", 0.5, 0.0, 0.0]], "relaxed_in": "r²SCAN+rVV10"}, "bulk_crystal": {"origin_choice": 2, "cell": {"a": 3.861, "c": 13.556}, "sites": [["Ca", "2c", 0.25, 0.25, 0.0981], ["Sb", "2c", 0.25, 0.25, 0.6381], ["S", "2c", 0.25, 0.25, 0.3815], ["S", "2c", 0.25, 0.25, 0.8147], ["F", "2a", 0.75, 0.25, 0]], "relaxed_in": "r²SCAN+rVV10", "starting_structure": "a calculated one, made by putting other elements into a structure from the Materials Project or the Crystallography Open Database and relaxing it with the learned potential PET-OMat"}}, "ground_state": {"method": "r²SCAN+rVV10", "program": "dft", "energy_above_hull_meV_per_atom": 4, "magnetic_order": "none"}, "notes_on_the_results": {"notes": ["Where the edges lie is less sure than the gap, since other valleys may come close.", "In HSE06, by the DFT code, at the same positions and without spin–orbit coupling, the layer's gap is 0.41 eV, direct or nearly so. The crystal's gap in HSE06 is 0.24 eV.", "In the DFT code's r²SCAN+rVV10, the layer's gap is 0.15 eV with spin–orbit coupling and 0.25 eV without. The gaps alone don't show whether it has inverted the bands.", "The shortest contact between the crystal's layers is Sb–S, which may be partly a chemical bond, unlike those in the van der Waals crystals of our tests.", "The remaining notes are on the crystal's structure and ground state.", "In r²SCAN+rVV10, a gap as narrow as this crystal's is often half the real one, or less."]}, "run_times": {"this_property": ["r²SCAN+rVV10 single point, 5 runs (10 atoms, 980 k-points): 11 to 23 s each on 16 vCPUs (AMD EPYC), summing to 93 s.", "r²SCAN+rVV10 single point, 3 runs (10 atoms, cell with vacuum): from 12 s (49 k-points) to 23 s (196 k-points) on 4 vCPUs (AMD EPYC), summing to 48 s.", "r²SCAN+rVV10 relaxation in a fixed cell, 2 runs (10 atoms, 196 k-points, cell with vacuum, 5 steps): 15 to 16 s each on 16 vCPUs (AMD EPYC).", "r²SCAN+rVV10 single point with band energies, 3 runs (10 atoms, 64 k-points, cell with vacuum): from 8 s (bands at 36 k-points) to 14 s (bands at 62 k-points) on 16 vCPUs (AMD EPYC), summing to 34 s.", "r²SCAN+rVV10 single point with band energies, 3 runs (10 atoms, 64 k-points, cell with vacuum): from 19 s to 22 s (both of those: bands at 15 k-points) on 4 vCPUs (AMD EPYC), summing to 61 s.", "HSE06 single point with band energies, 46 runs (10 atoms): from 21 s (98 k-points, bands at 2 k-points) to 43 s (50 k-points, bands at 7 k-points) on 16 vCPUs (AMD EPYC), summing to 24 min.", "r²SCAN+rVV10+SOC single point with band energies, 2 runs (10 atoms, 49 k-points, cell with vacuum): 13 s (bands at 9 k-points) and 13 s (with a search for the band edges over many further k-points) on 16 vCPUs (AMD EPYC).", "Together these used 7.4 vCPU-hours."]}}